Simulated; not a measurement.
{"formula": "BP", "space_group": "F-43m", "property": "a dopant's or impurity's charge states, levels and formation energy", "of": {"defect": "Sn on B's site"}, "series": ["Guests on B's site in BP (F-43m)", "Sn on B's site in different crystals"], "results": {"r²SCAN": {"method": {"name": "r²SCAN supercell at one k-point, searched from several starting structures in PBEsol, corrected for its size, and set against HSE06's band edges, with the energies of the states that are stable or nearly so from a larger supercell of 128 atoms at four k-points", "program": "VASP 6.6.1 for the supercells and the alignment of the band edges, and our DFT code for the host's permittivities, gap in HSE06 and competing phases, with our own scripts for the search, the relaxations and the size correction", "known_error": "As it's run here, 16 levels of single donors were 0.12 eV from measured ones on average, or 39% of their mean depth. It gave no value for 4 more, which may be the harder ones. The tests of the method as it's run here weren't blind: the calculation, and our rules for which values count, were refined after results on those cases had been seen, though nothing was fitted to them. With earlier builds and no larger supercell, a blind test missed our pass mark on 20 donors, whose depths were 0.15 eV from measured ones on average (75% of the mean depth). Formation energies were checked only for 8 interstitial 3d metals in Si, and were 0.43 eV (16%) from measured ones on average, and mostly too low.", "formation_energies": "They are VASP's, all raised by 0.01 eV, which is our DFT code's difference from it on single points at a charge of +1, each with its own elements. That is because VASP's PAW files here are lighter."}, "values": {"host_band_gap_in_HSE06_eV": 1.96, "stable_charges": [1, 0], "further_charges_may_be_stable": true, "transition_levels": [{"charges": "+1/0", "rests_on": "a hydrogen-like model with r²SCAN's band mass", "above_valence_band_eV": 1.91, "below_conduction_band_eV": 0.06, "kind": "shallow donor"}], "formation_energy_with_fermi_level_at_valence_band_top_eV": {"+1": 3.14, "0": 5.04}, "formation_energy_with_fermi_level_in_mid_gap_eV": 4.12, "growth_for_these_energies": {"favours_the_defect": "most", "chemical_potentials_from_elements_at_0_K_eV": {"Sn": 0.0, "B": -0.86}, "in_equilibrium_with": ["solid SnP from our own calculations"]}}, "bader_charges": {"method": "Bader's partition of r²SCAN's density in our DFT code, on VASP's structures and spins, in units of e. They are usually much smaller than formal charges.", "by_the_cell's_charge": {"+1": {"guest": 1.02, "atom_that_it_replaces": 0.68, "nearest_neighbours": [{"element": "P", "count": 4, "mean_charge": -0.96, "in_the_perfect_crystal": -0.68}]}}}, "second_code": {"method": "Our DFT code repeated the stable states in r²SCAN as single points on VASP's structures and spins, with its own PAW files and its own energies of the elements. It then searched each for a lower electronic state, with the spin free and the atoms held. The structures, the band edges, any change in a larger supercell and any hydrogen-like estimate are taken from the first calculation, so those aren't checked.", "formation_energy_from_the_elements_in_mid_gap": {"VASP_eV": 4.97, "dft_eV": 4.98, "difference_as_percent": 0.1}, "search_by_charge": {"+1": "It found no state more than 0.05 eV lower."}}}, "HSE06": {"method": {"name": "HSE06 supercell at one k-point, with the atoms relaxed from where r²SCAN left them after a search in PBEsol, and corrected for its size, with r²SCAN's changes of energy in a larger supercell of 128 atoms at four k-points", "program": "Our DFT code, after the semilocal runs in VASP 6.6.1, with our own scripts for the search, the relaxations and the size correction", "known_error": "As it's run here, 19 levels of single donors were 0.10 eV from measured ones on average, or 32% of their mean depth. It gave no value for 1 more, which may be the harder ones. The tests of the method as it's run here weren't blind: the calculation, and our rules for which values count, were refined after results on those cases had been seen, though nothing was fitted to them. With an earlier build of VASP, no larger supercell and the atoms held, a blind test missed our pass mark on 20 donors, whose depths were 0.13 eV from measured ones on average (59% of the mean depth)."}, "values": {"host_band_gap_eV": 1.96, "stable_charges": [1, 0], "further_charges_may_be_stable": true, "transition_levels": [{"charges": "+1/0", "rests_on": "a hydrogen-like model with r²SCAN's band mass", "above_valence_band_eV": 1.91, "below_conduction_band_eV": 0.06, "kind": "shallow donor"}]}, "second_code": {"method": "For a random sample, VASP repeated this study in HSE06 with its own PAW files, from the same structures of r²SCAN's, which it relaxed. It shares the host's gap, the step from the supercell's k-point to the valence-band top, the permittivity and r²SCAN's changes in a larger supercell. It tried only the spins that r²SCAN had, and made no search for a lower state.", "no_value": "Its levels aren't settled, since at a charge of 0 a carrier has a wide orbital, which in so small a cell gains up to 0.2 eV too much by exchange with itself."}}, "DD-RSH-CAM": {"method": {"name": "DD-RSH-CAM supercell at one k-point, with the atoms relaxed from where r²SCAN left them after a search in PBEsol, and corrected for its size, with r²SCAN's changes of energy in a larger supercell of 128 atoms at four k-points", "program": "Our DFT code, after the semilocal runs in VASP 6.6.1, with our own scripts for the search, the relaxations and the size correction", "known_error": "As it's run here, 20 levels of single donors were 0.15 eV from measured ones on average, or 50% of their mean depth, and mostly too deep. The tests of the method as it's run here weren't blind: the calculation, and our rules for which values count, were refined after results on those cases had been seen, though nothing was fitted to them. With an earlier build of VASP, no larger supercell and the atoms held, a blind test missed our pass mark on 17 donors, whose depths were 0.19 eV from measured ones on average (79% of the mean depth)."}, "values": {"host_band_gap_eV": 1.95, "stable_charges": [1, 0], "further_charges_may_be_stable": true, "transition_levels": [{"charges": "+1/0", "rests_on": "a hydrogen-like model with r²SCAN's band mass", "above_valence_band_eV": 1.9, "below_conduction_band_eV": 0.06, "kind": "shallow donor"}]}, "second_code": {"method": "For a random sample, VASP repeated this study in DD-RSH-CAM with its own PAW files, from the same structures of r²SCAN's, which it relaxed. It shares the host's gap, the step from the supercell's k-point to the valence-band top, the permittivity and r²SCAN's changes in a larger supercell. It tried only the spins that r²SCAN had, and made no search for a lower state.", "no_value": "Its levels aren't settled, since at a charge of 0 a carrier has a wide orbital, which in so small a cell gains up to 0.2 eV too much by exchange with itself."}}}, "agreement": "The functionals r²SCAN, HSE06 and DD-RSH-CAM agree that this defect can turn positive (a donor level), and that it is stable at a charge of +1 and 0. A level counts here however deep it is, and needn't dope the crystal. Further charges may be stable in each. The one level that can be compared is (+1/0): r²SCAN, HSE06 and DD-RSH-CAM make it shallow by the same hydrogen-like model, and differ by under 1% of the gap. These results aren't independent: the hybrids start from r²SCAN's structures and spins, or from each other's, and try no other charge, and r²SCAN takes HSE06's band edges.", "formation_energy_from_the_elements_in_mid_gap": {"about": "The guest comes from its element at 0 K, and any atom that it replaces returns to its own, so no compound limits their chemical potentials. The Fermi level is in the middle of HSE06's gap, and each method has its own lowest charge there. The elements have r²SCAN's structures and magnetic orders in each method, but for weak moments and moves worth under 0.05 eV, and any change that r²SCAN found in a larger supercell is added in each. Unless it's noted otherwise, the r²SCAN and rev-vdW-DF2 values are VASP's, shifted by our DFT code's difference from it on single points in r²SCAN. The HSE06 value comes from the same code and supercells as its levels, with no dispersion forces. The rev-vdW-DF2 value comes from single points in VASP on r²SCAN's structures and spins, at each charge within 0.5 eV of the lowest in r²SCAN. HSE06's and rev-vdW-DF2's formation energies haven't been checked against measurements.", "r²SCAN": {"program": "VASP, shifted towards our DFT code", "charge": 1, "energy_eV": 4.98}, "HSE06": {"program": "our DFT code", "charge": 1, "energy_eV": 4.84, "by_charge_with_fermi_level_at_valence_band_top_eV": {"+1": 3.86}}, "rev-vdW-DF2": {"program": "VASP, shifted towards our DFT code", "charge": 1, "energy_eV": 4.93}, "agreement": {"on_the_sign": "they agree", "spread_eV": 0.14, "spread_as_percent_of_the_mean_size": 3}}, "explaining_quantities": {"about": "These are for the first supercell, and the charges that came out stable, except those whose energy is only an estimate. Each functional relaxes from the last one's structure, and stops once it's predicted to gain under 8 meV more (16 in r²SCAN, after its first step), so distances may be a few hundredths of an Å off its own minimum, or still the last one's. One k-point can split bonds that should be equal, by as much as 6% for a soft centre in a narrow gap, and so a splitting of that size doesn't show a real distortion. A guest's move off its site may be false too. Orbitals are Kohn–Sham ones at the supercell's one k-point, which misses the band edges, and count from that functional's own valence-band top with no correction for the cell's charge, so they aren't transition levels. The nearest atoms needn't all be bonded.", "host_band_edges_on_r²SCAN's_structure_with_the_mean_potentials_aligned": {"r²SCAN": {"valence_band_top_eV": 0.0, "conduction_band_bottom_eV": 1.44}, "HSE06": {"valence_band_top_eV": -0.38, "conduction_band_bottom_eV": 1.58}}, "host_static_permittivity_in_r²SCAN_principal_values": [8.8, 8.8, 8.8], "r²SCAN": {"moments_and_shares": "within VASP's atomic spheres", "nearest_atoms_of_the_replaced_atom_Å": {"P": [1.96, 1.96, 1.97, 1.97]}, "by_charge": {"+1": {"nearest_atoms_Å": {"P": [2.3, 2.3, 2.3, 2.3]}, "guest_off_its_site_Å": 0.05, "largest_move_of_a_host_atom_Å": 0.36, "the_cell's_moment_μB": 0, "highest_filled_orbital": {"eV": -0.23, "percent_on_the_guest": 7}, "lowest_empty_orbital": {"eV": 1.8, "percent_on_the_guest": 11}}}}, "HSE06": {"moments_and_shares": "Hirshfeld's and Voronoi's, in our DFT code", "nearest_atoms_of_the_replaced_atom_Å": {"P": [1.96, 1.96, 1.97, 1.97]}, "by_charge": {"+1": {"no_atom_moved_in_this_functional": true, "nearest_atoms_Å": {"P": [2.3, 2.3, 2.3, 2.3]}, "guest_off_its_site_Å": 0.05, "largest_move_of_a_host_atom_Å": 0.36, "the_cell's_moment_μB": 0, "highest_filled_orbital": {"eV": -0.31, "percent_on_the_guest": 4}, "lowest_empty_orbital": {"eV": 2.35, "percent_on_the_guest": 4}}}}, "DD-RSH-CAM": {"moments_and_shares": "Hirshfeld's and Voronoi's, in our DFT code", "nearest_atoms_of_the_replaced_atom_Å": {"P": [1.96, 1.96, 1.97, 1.97]}, "by_charge": {"+1": {"no_atom_moved_in_this_functional": true, "nearest_atoms_Å": {"P": [2.3, 2.3, 2.3, 2.3]}, "guest_off_its_site_Å": 0.05, "largest_move_of_a_host_atom_Å": 0.36, "the_cell's_moment_μB": 0, "highest_filled_orbital": {"eV": -0.29, "percent_on_the_guest": 4}, "lowest_empty_orbital": {"eV": 2.34, "percent_on_the_guest": 4}}}}}, "structure": {"host": {"relaxed_in": "r²SCAN", "relaxed_by": "our DFT code", "cell": {"a": 4.536}, "sites": [["B", "4a", 0, 0, 0], ["P", "4c", 0.25, 0.25, 0.25]], "starting_structure": "a measured one from the Crystallography Open Database"}, "defect_in_r²SCAN": {"supercell_vectors_Å": [[-6.804, 0.0, 6.804], [0.0, 6.804, 6.804], [-6.804, 6.804, 0.0]], "the_16_nearest_atoms_from_the_guest_by_charge_Å": {"+1": [["P", 1.31, 1.31, 1.36], ["P", -1.31, -1.31, 1.36], ["P", 1.34, -1.35, -1.29], ["P", -1.35, 1.35, -1.29], ["B", 2.31, 0.0, -2.26], ["B", 0.0, 2.31, -2.26], ["B", 0.0, -2.31, -2.26], ["B", -2.31, 0.0, -2.26], ["B", 2.3, 2.31, 0.04], ["B", -2.3, -2.31, 0.04], ["B", -2.31, 2.31, 0.06], ["B", 2.31, -2.31, 0.06], ["B", 2.3, -0.01, 2.35], ["B", -2.3, 0.01, 2.35], ["B", -0.02, 2.3, 2.35], ["B", 0.02, -2.3, 2.35]]}}}, "notes": {"on all the methods": ["Charges from +1 to −1 were calculated, in a supercell of 54 atoms whose images lie 9.6 Å apart. There, at one mean-value k-point, away from Γ, VASP relaxed 18 defect structures with PBEsol, and then, with r²SCAN, the best at each charge that the defect held. A relaxation stops, often at its first step in the second functional, once it is predicted to gain under 4 meV more in the first or 8 meV in the second (16 after its first step), and that gain is counted. One that runs out of steps may have up to 50 meV left. The size correction (after Kumagai and Oba) uses a static permittivity of 8.8. Of the structures in PBEsol, 8 began from random distortions, at charges of +1 and 0. Where PBEsol left other forms near the best there, the lowest few were relaxed in r²SCAN too. That stage found no clearly lower state that is counted.", "At a charge of +1, it has 4 P at 2.30 Å, where B had 4 P at 1.96 Å.", "At a charge of −1 the extra electrons spread widely from each of the search's usual starting structures that settled in PBEsol, whose conduction band lies too low. So four distorted starting structures were relaxed again at a k-point where that band lies 0.20 eV higher. None gave a settled structure with those electrons localised in the gap. A DX centre isn't ruled out.", "Only the nearest neighbours are listed, so longer bonds may be left out.", "Every value leaves out spin–orbit coupling, which in r²SCAN hardly changes the host's gap.", "The host was relaxed with its symmetry kept. On a coarser k-mesh that both codes took, VASP's gap with the supercell's PAW files differs from our DFT code's in HSE06 by −0.009 eV (−0.5%), and in DD-RSH-CAM by +0.012 eV (+0.6%).", "DD-RSH-CAM's share of exact exchange comes from the electronic permittivity in r²SCAN, and wasn't made self-consistent. Fitted to the screening in the random-phase approximation on r²SCAN's bands, its inverse range is 1.42 Å⁻¹.", "The search can still miss a lower structure. In 91 settled defects of a random sample, twelve further random starting structures at each charge that they held lowered the least energy at some Fermi level by over 0.1 eV in 11, in r²SCAN's first supercell. The median of those falls was 0.4 eV (17% of the gap), and the largest 1.9 eV. Counting unstable charges too, 27 of 424 states fell by over 0.1 eV. This record's values include no such further random structures.", "To scale any error here, 0.1 eV is 5.1% of this crystal's gap in HSE06. The tests and other runs of ours that the methods' notes cite mostly used earlier builds of the programs."], "on r²SCAN": ["Aligned by the mean electrostatic potential, HSE06's valence-band top lies 0.38 eV below r²SCAN's, and its conduction-band bottom 0.14 eV above r²SCAN's, whose gap is 1.44 eV with the supercell's settings. Unless it is said below, a deep level stays put while those edges move, so its depth changes by that edge's shift.", "With r²SCAN, VASP also relaxed the states that are stable or nearly so in a larger supercell, of 128 atoms whose images lie 12.8 Å apart, and corrected them likewise. That changed their energies by −0.35 eV at +1 and −0.40 eV at 0. In that cell they and the perfect crystal were last relaxed with four k-points in place of one, which by itself changed their energies by up to 0.01 eV, except that a state with a trapped or a widely spread carrier kept one, and takes that change from a state without it. The results include those changes, while the structures are the first cell's. Any other charge takes the change of the nearest one that was repeated. Counting from the valence-band top, the first cell alone gave (+1/0) shallow, about 0.055 eV from the conduction-band bottom by a hydrogen-like model. A still larger cell might move the formation energy by up to as much again, either way.", "The level (+1/0) is shallow: no deeper state of its electron was found by a search that began in PBEsol, and a hydrogen-like model with a calculated band mass of 0.31 free-electron masses binds it by roughly 0.055 eV.", "With the Fermi level at the valence-band top, the formation energy is 7.64 eV at a charge of −1. By these runs that charge is never stable, and in a larger cell the defect may not keep it.", "The supercell's shape and volume were held, and the strain around this Sn reaches its images, so the formation energies may be too high or too low.", "The chemical potentials rest on energies at 0 K in r²SCAN, by our DFT code, of the elements, the host and any competing phases, each relaxed within its symmetry and searched for lower magnetic states in small cells. Those phases were picked from lists of known and predicted crystals by earlier calculations and learned potentials' estimates, so one may have been missed. Unmeasured cells that seem to be only the host with a little of the guest weren't counted.", "The formation energy depends only on the difference between the two chemical potentials, and other pairs may give the same."], "on HSE06": ["Our DFT code then relaxed the perfect cell and three of the defect's structures in HSE06, on the same lattice. The perfect cell's atoms hardly moved. The valence-band top is the perfect cell's highest level, moved by HSE06's step from its k-point to the true top, and the gap of 2.0 eV is HSE06's by our DFT code.", "At each structure's end our DFT code searched for a lower electronic state, with the net spin free. The atoms were held in that search, so it can miss a state that is lower only once they have moved. For the states that count it found none more than 0.03 eV lower.", "With r²SCAN, VASP also relaxed the states that are stable or nearly so in a larger supercell, of 128 atoms whose images lie 12.8 Å apart, and corrected them likewise. That changed their energies by −0.35 eV at +1 and −0.40 eV at 0. In that cell they and the perfect crystal were last relaxed with four k-points in place of one, which by itself changed their energies by up to 0.01 eV, except that a state with a trapped or a widely spread carrier kept one, and takes that change from a state without it. HSE06 wasn't run in that cell, and its energies at those charges are given the same changes. Any other charge takes the change of the nearest one that was repeated.", "As the Fermi level rises through the gap, the defect's charge goes from +1 to 0. (+1/0) is shallow: no deeper state of its electron was found, and a hydrogen-like model with a calculated band mass of 0.31 free-electron masses binds it by roughly 0.055 eV. No negative state was found to be stable in the gap.", "Counting from the valence-band top, the study from r²SCAN's energies, in the same gap, has (+1/0) shallow, about 0.055 eV from the conduction-band bottom by a hydrogen-like model.", "In HSE06 some of the charge is in a band at a charge of 0 and −1, so those are left out.", "The defect's own relaxation in HSE06 gained 0.00 eV at +1.", "These further numbers aren't settled. A state at a charge of 0 isn't counted, since some of the charge is in a band. If it is counted, then by HSE06's own states, at +1, 0 and −1, (+1/0) lies 0.07 eV below the conduction-band bottom. The energy of so spread an electron depends on the cell. At its one k-point, the perfect crystal's lowest empty level lies 0.60 eV above the conduction-band bottom, and the electron gains up to 0.21 eV by exchange with itself.", "A shallow level's depth isn't the hybrid's own, since the model takes the mass and permittivity that the study in r²SCAN used."], "on DD-RSH-CAM": ["Our DFT code then relaxed the perfect cell and three of the defect's structures in DD-RSH-CAM, on the same lattice. The perfect cell's atoms hardly moved. The valence-band top is the perfect cell's highest level, moved by DD-RSH-CAM's step from its k-point to the true top, and the gap of 2.0 eV is DD-RSH-CAM's by our DFT code. DD-RSH-CAM's share of exact exchange falls from 100% at short range to 11% at long range, which is the inverse of the crystal's electronic permittivity, and is half way between at 0.3 Å.", "At each structure's end our DFT code searched for a lower electronic state, with the net spin free. The atoms were held in that search, so it can miss a state that is lower only once they have moved. For the states that count it found none more than 0.03 eV lower.", "With r²SCAN, VASP also relaxed the states that are stable or nearly so in a larger supercell, of 128 atoms whose images lie 12.8 Å apart, and corrected them likewise. That changed their energies by −0.35 eV at +1 and −0.40 eV at 0. In that cell they and the perfect crystal were last relaxed with four k-points in place of one, which by itself changed their energies by up to 0.01 eV, except that a state with a trapped or a widely spread carrier kept one, and takes that change from a state without it. DD-RSH-CAM wasn't run in that cell, and its energies at those charges are given the same changes. Any other charge takes the change of the nearest one that was repeated.", "As the Fermi level rises through the gap, the defect's charge goes from +1 to 0. (+1/0) is shallow: no deeper state of its electron was found, and a hydrogen-like model with a calculated band mass of 0.31 free-electron masses binds it by roughly 0.055 eV. No negative state was found to be stable in the gap.", "Counting from the valence-band top, the study from r²SCAN's energies, in HSE06's gap of 2.0 eV, has (+1/0) shallow, about 0.055 eV from the conduction-band bottom by a hydrogen-like model.", "In DD-RSH-CAM some of the charge is in a band at a charge of 0 and −1, so those are left out.", "The defect's own relaxation in DD-RSH-CAM gained 0.00 eV at +1.", "These further numbers aren't settled. A state at a charge of 0 isn't counted, since some of the charge is in a band. If it is counted, then by DD-RSH-CAM's own states, at +1, 0 and −1, (+1/0) lies 0.14 eV below the conduction-band bottom. The energy of so spread an electron depends on the cell. At its one k-point, the perfect crystal's lowest empty level lies 0.59 eV above the conduction-band bottom, and the electron gains up to 0.25 eV by exchange with itself.", "A shallow level's depth isn't the hybrid's own, since the model takes the mass and permittivity that the study in r²SCAN used."]}, "run_times": ["HSE06 single point, with a search for lower states, in our DFT code (54 atoms): 39 s on 8 vCPUs (AMD EPYC).", "HSE06 relaxation, with a search for lower states, in our DFT code, 4 runs (54 atoms): 28 to 95 s each on 8 vCPUs (AMD EPYC).", "HSE06 band edges of the host in our DFT code (2 atoms): 4 s on 16 vCPUs (AMD EPYC).", "DD-RSH-CAM single point, with a search for lower states, in our DFT code (54 atoms): 41 s on 8 vCPUs (AMD EPYC).", "DD-RSH-CAM relaxation, with a search for lower states, in our DFT code, 4 runs (54 atoms): 19 to 125 s each on 8 vCPUs (AMD EPYC).", "DD-RSH-CAM band edges of the host in our DFT code (2 atoms): 5 s on 16 vCPUs (AMD EPYC).", "HSE06 single point of a reference in our DFT code, 2 runs (2 to 12 atoms): 12 to 18 s each on 8 vCPUs (AMD EPYC).", "r²SCAN single point, with a search for lower states, in our DFT code, 2 runs (54 atoms): 16 to 17 s each on 8 vCPUs (AMD EPYC).", "r²SCAN single point of a reference in our DFT code, 2 runs (2 to 12 atoms): 3 to 6 s each on 8 vCPUs (AMD EPYC)."]}